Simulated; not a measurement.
{"formula": "LiAg2CuCl4", "space_group": "Pmn2_1", "property": "effective masses", "method": {"name": "r²SCAN without spin–orbit coupling or phonons, as the bare bands' conductivity masses, averaged over each edge's carriers at 300 K", "program": "The DFT code and BoltzTraP2 26.3.1"}, "notes": ["A carrier's mass is the harmonic mean over directions.", "The distance to the next band is the least at one k-point, among the states within 0.1 eV of the edge.", "The remaining notes are on the crystal's structure and ground state.", "r²SCAN binds monovalent Cu in halides too weakly against divalent Cu and the metal, by 0.3 to 0.5 eV for each Cu atom in our tests against measurement. So it makes the real CuCl, CuBr and CuI unstable, and halides with less Cu too stable.", "r²SCAN puts Cu's and Ag's filled d levels too high, so such a compound's gap is typically 1 to 2 eV too narrow, and can close."], "caution": "Some of these results are doubtful; see the notes after them.", "structure": {"cell": {"a": 7.771, "b": 7.115, "c": 6.631}, "sites": [["Li", "2a", 0, 0.1642, 0], ["Ag", "4b", 0.247, 0.6775, 0.0155], ["Cu", "2a", 0, 0.8391, 0.4969], ["Cl", "2a", 0, 0.1334, 0.354], ["Cl", "2a", 0, 0.8662, 0.8465], ["Cl", "4b", 0.246, 0.673, 0.4038]], "relaxed_in": "r²SCAN", "starting_structure": "a calculated one from the Alexandria database"}, "values": {"electron_mass_mₑ": 0.39, "electron_masses_by_direction_mₑ": {"along c": 0.37, "along b": 0.39, "along a": 0.42}, "electron_density_of_states_mass_mₑ": 0.38, "effective_density_of_conduction_states_at_300_K_per_cm3": 5.9e+18, "conduction_bottom_at": "Γ", "distance_to_the_next_conduction_band_eV": 1.96, "hole_mass_mₑ": 9.6, "hole_masses_by_direction_mₑ": {"along b": 6.0, "along c": 11, "along a": 19}, "hole_density_of_states_mass_mₑ": 8.9, "effective_density_of_valence_states_at_300_K_per_cm3": 6.6e+20, "valence_top_at": "Γ", "distance_to_the_next_valence_band_eV": 0.0}, "ground_state": {"method": "r²SCAN", "program": "dft", "energy_above_hull_meV_per_atom": 39, "magnetic_order": "none"}, "notes_on_the_results": {"notes": ["The gap of these bands, 1.35 eV, is well under HSE06's with spin–orbit coupling, 2.74, so their edges may be other states than the real ones, or have other shapes."], "on_the_method": {"known_error": "We have no test on bands as narrow as its holes', whose masses depend strongly on the functional, and whose real carriers often hop as small polarons."}}, "run_times": {"this_property": ["r²SCAN single point with band energies, 5 runs (16 atoms, 36 k-points): from 9 s (bands at 36 k-points) to 62 s (bands at 320 k-points) on 16 vCPUs, summing to 3.1 min.", "r²SCAN single point with band energies (16 atoms, 36 k-points, bands at 31 k-points): 48 s on 4 vCPUs (Intel Xeon).", "BoltzTraP2, band interpolation and Boltzmann transport (16 atoms, 11 bands, 212 irreducible k-points): 13 s on 4 vCPUs (AMD EPYC).", "Together these used 53 vCPU-minutes."]}}